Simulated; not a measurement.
{"formula": "ScZrIn2", "space_group": "P4/mmm", "property": "surface energy and work function", "of": {"face": "(0 0 1)", "terminations": ["Sc, with In at 2.21 Å beneath it as cut", "In, with Zr at 2.21 Å beneath it as cut"]}, "method": {"name": "r²SCAN on a slab", "program": "dft", "known_error": "In our r²SCAN tests on four faces of Fe and Ni, work functions were 0.25 to 1.0 eV too low, and Fe's mean surface energy matched measurement; other magnets' are untested."}, "notes": ["The slab was started in the crystal's magnetic order, and no other was tried at the face.", "The surface stress is rough: in our test on one face of a metal, it went from 0.8 to 1.9 N/m with the mesh and the thickness.", "The moments are sizes, for each element's outermost atoms, however deep those lie. Each is within a sphere whose radius is about 0.4 of its atom's shortest bond, so a change in that bond at the face changes the value by that alone.", "The cut breaks 40.1 Sc–In (3.14 Å) bonds per nm², for the two new faces together.", "The slab's two sides differ, so its energy and stress are their means, and any pair of numbers is in the order of the terminations.", "The slab is bare and stoichiometric. A learned potential (PET-OMat) chose its cut and starting positions, from which r²SCAN relaxed it, with its middle held. A reconstruction may have been missed, and no other thickness was tried.", "The remaining notes are on the crystal's structure and ground state.", "r²SCAN can give a metal moments that are too large, or that the real one lacks, and can choose the wrong order."], "caution": "The crystal's structure or ground state is in some doubt; see the notes after the results.", "values": {"mean_surface_energy_J_per_m2": 1.58, "work_function_eV": [3.69, 3.91], "mean_tensile_surface_stress_averaged_over_directions_N_per_m": -0.2, "outer_atoms_move_out_from_slab_middle_A": [{"Sc": -0.12}, {"In": -0.1}], "moment_within_spheres_of_topmost_atoms_μB": [{"Sc": 0.76}, {"Sc": 0.42}], "their_moment_within_spheres_in_the_crystal_μB": [{"Sc": 0.43}, {"Sc": 0.43}]}, "structure": {"cell": {"a": 3.16, "c": 8.842}, "sites": [["Sc", "1a", 0, 0, 0], ["Zr", "1b", 0, 0, 0.5], ["In", "2h", 0.5, 0.5, 0.2495]], "relaxed_in": "r²SCAN", "starting_structure": "a calculated one from the Alexandria database", "slab": {"atoms": 8, "thickness_A": 17.7, "surface_cell": {"a": 3.16, "b": 3.16, "gamma": 90.0}}}, "ground_state": {"method": "r²SCAN", "program": "dft", "energy_above_hull_meV_per_atom": 2, "magnetic_order": "ferromagnetic", "kind_of_order_is_decided_in_this_method": false}, "notes_on_the_results": {"notes": ["The remaining notes are on the crystal's structure and ground state.", "The magnetic order is undecided, since the lowest states are too close to rank with confidence."]}, "run_times": {"this_property": ["The learned potential PET-OMat, first guess at the structure, which DFT may not use (4 atoms): 10 s on 4 vCPUs (AMD EPYC).", "The learned potential PET-OMat, screening and relaxations of candidate slabs, 3 runs (at most 96 atoms): from 21 s (1 face) to 1.8 min (14 faces) on 16 vCPUs (AMD EPYC), summing to 2.6 min.", "r²SCAN relaxation in a fixed cell, 5 runs (spin-polarised, cell with vacuum): from 30 s (16 atoms, 60 k-points, 4 steps) to 1.7 min (16 atoms, 48 k-points, 5 steps) on 16 vCPUs, summing to 4.1 min.", "r²SCAN single point, 3 runs (16 atoms, spin-polarised, cell with vacuum): from 28 s (90 k-points) to 2.6 min (126 k-points) on 16 vCPUs, summing to 3.7 min.", "r²SCAN single point, 5 runs (spin-polarised): from 23 s (4 atoms, 2,592 k-points) to 55 s (8 atoms, 324 k-points, cell with vacuum) on 4 vCPUs (AMD EPYC), summing to 3.4 min.", "Together these used 3.0 vCPU-hours.", "These runs were for 4 cuts of its faces together."]}}